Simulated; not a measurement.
{"formula": "SnS2", "space_group": "P6_3mc", "property": "Seebeck coefficient against doping and temperature", "of": {"carriers": "electrons"}, "method": {"name": "Boltzmann equation at a constant relaxation time, on r²SCAN's bands with spin–orbit coupling and without rVV10", "program": "The DFT code and BoltzTraP2 26.3.1"}, "notes": ["BoltzTraP2 interpolated the bands from 155 k-points that symmetry leaves distinct, and misses further points near the edges by about 2 meV.", "Each mass is that of one parabolic band with as many electrons and the same conductivity or Seebeck coefficient.", "The values without an axis are for grains of all orientations side by side.", "While one sign of carrier conducts, the coefficient depends on how the relaxation time changes with energy, and not on its length. The second set of values has scattering in proportion to the density of states, which in doped crystals missed measurements by more, nearly always falling short, and sometimes had the wrong sign.", "Doping only moves the Fermi level in the static crystal's bands, which is crude at 10²¹ per cm³. Phonon drag and polarons are left out, and whether the crystal can be so doped or so heated isn't calculated.", "The remaining notes are on the crystal's structure and ground state.", "The gap in r²SCAN+rVV10 is typically 20 to 30% too narrow, by our tests."], "caution": "Some of these results are doubtful; see the notes after them.", "structure": {"cell": {"a": 3.661, "c": 11.943}, "sites": [["Sn", "2b", "1/3", "2/3", 0], ["S", "2a", 0, 0, 0.1227], ["S", "2b", "1/3", "2/3", 0.3774]], "relaxed_in": "r²SCAN+rVV10", "starting_structure": "a calculated one from the Materials Project"}, "values": {"net_doping_per_cm3": [1e+18, 1e+19, 1e+20, 1e+21], "seebeck_coefficient_microvolt_per_K": {"300 K": [-490, -295, -122, -37], "600 K": [-585, -388, -200, -74], "900 K": [-645, -448, -256, -107]}, "seebeck_coefficient_with_scattering_by_density_of_states_microvolt_per_K": {"300 K": [-437, -244, -84, -2], "600 K": [-528, -331, -147, -20], "900 K": [-580, -382, -192, -45]}, "seebeck_coefficient_by_axis_microvolt_per_K": {"a": {"300 K": [-492, -296, -124, -41], "600 K": [-588, -391, -204, -81], "900 K": [-651, -454, -262, -114]}, "c": {"300 K": [-484, -288, -114, -15], "600 K": [-571, -374, -185, -34], "900 K": [-618, -421, -227, -55]}}, "conductivity_over_relaxation_time_1e18_per_ohm_m_s": {"300 K": [0.066, 0.66, 6.4, 53], "600 K": [0.063, 0.62, 6.1, 51], "900 K": [0.059, 0.59, 5.8, 50]}, "conductivity_over_relaxation_time_by_axis_1e18_per_ohm_m_s": {"a": {"300 K": [0.078, 0.78, 7.6, 67], "600 K": [0.075, 0.75, 7.4, 66], "900 K": [0.072, 0.72, 7.1, 65]}, "c": {"300 K": [0.043, 0.43, 4.0, 24], "600 K": [0.038, 0.38, 3.6, 22], "900 K": [0.032, 0.32, 3.1, 19]}}, "undoped_seebeck_coefficient_microvolt_per_K": {"900 K": -558}, "undoped_seebeck_coefficient_with_scattering_by_density_of_states_microvolt_per_K": {"900 K": -880}, "undoped_seebeck_coefficient_by_axis_microvolt_per_K": {"a": {"900 K": -730}, "c": {"900 K": -62}}, "undoped_conductivity_over_relaxation_time_1e18_per_ohm_m_s": {"900 K": 0.0013}, "undoped_conductivity_over_relaxation_time_by_axis_1e18_per_ohm_m_s": {"a": {"900 K": 0.0015}, "c": {"900 K": 0.001}}, "undoped_carriers_of_each_sign_per_cm3": {"900 K": 1.8e+16}, "fermi_level_above_the_conduction_band_bottom_eV": {"300 K": [-0.08, -0.02, 0.07, 0.32], "600 K": [-0.22, -0.1, 0.04, 0.3], "900 K": [-0.39, -0.21, -0.01, 0.28]}, "conductivity_mass_in_electron_masses": {"300 K": [0.43, 0.43, 0.44, 0.54], "600 K": [0.45, 0.45, 0.46, 0.55], "900 K": [0.48, 0.48, 0.49, 0.57]}, "seebeck_mass_in_electron_masses": {"300 K": [0.97, 0.98, 0.99, 1.2], "600 K": [1.0, 1.0, 1.0, 1.3], "900 K": [1.1, 1.1, 1.1, 1.3]}, "highest_power_factor_over_relaxation_time_1e10_W_per_m_K2_s": {"300 K": 9.6, "600 K": 28, "900 K": 56}, "doping_at_that_power_factor_per_cm3": {"300 K": 9e+19, "600 K": 1e+21, "900 K": 1e+21}, "seebeck_coefficient_at_that_power_factor_microvolt_per_K": {"300 K": -129, "600 K": -74, "900 K": -107}, "with_a_coefficient_of_at_least_100_microvolt_per_K": {"highest_power_factor_over_relaxation_time_1e10_W_per_m_K2_s": {"600 K": 28}, "doping_at_that_power_factor_per_cm3": {"600 K": 4e+20}, "seebeck_coefficient_at_that_power_factor_microvolt_per_K": {"600 K": -117}}, "gap_of_these_bands_eV": 1.59}, "ground_state": {"method": "r²SCAN+rVV10", "program": "dft", "energy_above_hull_meV_per_atom": 0, "magnetic_order": "none"}, "notes_on_the_results": {"notes": ["The bands have a gap of 1.59 eV, against a gap of 1.59 eV without spin–orbit coupling.", "Within 0.3 eV of their bottom, the conduction bands have minima at M (3 valleys) and at L (3 valleys, with one spin, 0.28 eV higher). Valleys with a barrier of under 15 meV between them count as one. Where the coupling parts the spins, a valley that is named for a point may lie beside it.", "The undoped values hang on the gap, and the coefficient above all on the assumption that electrons and holes have the same relaxation time. At 900 K they hold only for a perfect crystal, since a real one's defects can outnumber so few carriers. At 900 K the coefficient can be tens of μV/K off, since the sums count no state over 18 kT from the Fermi level. At 300 and 600 K the gap is too wide for the sums to give them.", "The highest power factor is sought among the dopings of 10¹⁷ to 10²¹ per cm³ that give the coefficient the carriers' own sign, and leave the Fermi level within 0.5 eV of the gap. At 600 and 900 K it is still rising at one of those limits. At 600 K its coefficient is under 100 μV/K in size, so the carriers' own conduction of heat would leave a poor thermoelectric."], "on_the_method": {"known_error": "In our only tests with gaps over 1 eV in r²SCAN, on three oxides and TiCoSb, whose gaps reach 2.2 eV, it fell short of all 14 measured coefficients, typically by a third."}}, "run_times": {"this_property": ["r²SCAN single point, 2 runs (6 atoms): 9 s (98 k-points) and 13 s (400 k-points) on 4 vCPUs (Intel Xeon).", "r²SCAN single point with band energies, 3 runs (6 atoms, 98 k-points): from 9 s (bands at 8 k-points) to 19 s (bands at 64 k-points) on 4 vCPUs (Intel Xeon), summing to 38 s.", "r²SCAN+SOC single point with band energies, 2 runs (6 atoms, 98 k-points): 11 s (bands at 42 k-points) and 23 s (bands at 133 k-points) on 16 vCPUs (Intel Xeon).", "r²SCAN+SOC single point with band energies (6 atoms, 98 k-points, bands at 20 k-points): 10 s on 4 vCPUs (Intel Xeon 6975P-C).", "BoltzTraP2, band interpolation and Boltzmann transport (6 atoms, 24 bands, 155 irreducible k-points): 10 s on 4 vCPUs (Intel Xeon).", "BoltzTraP2, band interpolation and search for valleys (6 atoms, 24 bands, 155 irreducible k-points): 11 s on 4 vCPUs (Intel Xeon).", "Together these used 15 vCPU-minutes."]}}